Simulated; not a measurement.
{"step": "SiH2Cl* → SiH2* + Cl*", "face": "CsCl-type RuSi(110)", "about": "Part of a network of reactions for the thermal atomic layer deposition of RuSi on itself. The slab was cut from the crystal at rev-vdW-DF2's lattice (a = 2.931 Å), and is 6.3 Å thick, with its lowest 50% of atoms held and Ru and Si outermost. In rev-vdW-DF2 it had the lowest surface energy of 8 endings of 5 low-index faces that aren't polar, each in its smallest cell, at chemical potentials midway between those of the film's equilibria with its two neighbouring solids. In rev-vdW-DF2's tests of this slab with Cl, CO and an adatom, a finer k-mesh than the energies' moved an energy of adsorption by up to 0.03 eV (1.5%), a wider cell (where the site was the same) by 0.02 eV (1.1%), and more held layers by 0.04 eV (2.2%), where the percentages are of those energies' mean size. The film is taken to be this form of the crystal, though it may grow in another, or be amorphous.", "method": "Plane-wave PAW DFT in our DFT code. rev-vdW-DF2 made the structures and vibrations, from starts that learned potentials proposed, and r²SCAN+rVV10, optB88-vdW and RPBE are single points on those structures. optB88-vdW is close kin to rev-vdW-DF2, so their agreement shows little, and RPBE has no dispersion, so it binds large fragments too weakly. A star marks what is adsorbed. Each fragment is alone in its cell on a clean face, where a film that grows is crowded and rough. Energies are electronic, with no zero-point energy unless they say so. The slab is Ru32Si32, with its lowest 32 atoms held, in a cell of 0.97 nm² by 22.5 Å, with a dipole correction. Its k-mesh is 2×2 shifted for structures and 3×3 for energies, which are extrapolated from a Gaussian smearing of 0.2 eV. Each energy had a search for lower electronic states. rev-vdW-DF2's also tested for a magnet, and the other methods have spin only where it found one. Wavenumbers are with the slab held still, so by the reduced mass the stretch of a bond to one of its atoms is too low, by up to about half where that atom is much the lighter. Reactants and products are each at their lowest found, and apart, from runs that aren't among those timed here. Atoms count as bonded within 1.22 times the sum of their covalent radii plus 0.1 Å, and hollows of different stacking aren't told apart.", "search": "The learned potential PET-MAD began 18 scans and 40 guesses with the bonds half made, and refined the lowest, which it also tried at 24 other places. Another learned potential climbed from 32 copies of the lowest tops. DFT tried 2 of the lowest paths, and a lower one may exist. Moves between sites and conformers are taken to be faster than the step. One calculator jumped between all these structures, which is the likely cause of any warning on its trajectory's energy.", "known_errors": ["Against 15 barriers of small molecules on Ru, Rh, Ir and NiAl, derived from measurements (three are those of functionals that match molecular beams, one of them RPBE), the mean absolute error was 0.41 eV (46% of the mean size) in rev-vdW-DF2, 0.50 (55%) in r²SCAN+rVV10, 0.35 (39%) in optB88-vdW and 0.16 (18%) in RPBE. On average rev-vdW-DF2 put the 7 from the gas 0.56 eV (77%) too low, the 5 splittings on the surface 0.29 eV (31%) too low and the 3 recombinations 0.28 eV (22%) too high. In rev-vdW-DF2, 29 differences between them of over 0.2 eV (0.87 on average) were 58% off, and 86% had the right sign. So rev-vdW-DF2 missed our pass mark (0.2 eV and 25%, with differences under 50% off and 85% right in sign). RPBE met it. Trends between faces are barely tested. No measured case had a halogen, a precursor or a large ligand, or was on Mo or a silicide.", "A random 162 steps were searched again on PET-MAD alone, about three times as hard and from another seed. In rev-vdW-DF2 its top was over 0.1 eV lower (about 14% of a typical barrier) in 24, and that much higher in 11. Only 10 of the lower ones were converged saddles that lead to the products, and those were at most 0.5 eV lower.", "As a test of the program alone, VASP made r²SCAN+rVV10 single points on the same structures for 1099 steps of smaller fragments without spin. Its barriers differed from our DFT code's by a mean 0.004 eV (0.6% of their mean size), and by at most 0.03."], "outcome": "The top is a saddle that was converged on DFT's forces, with a negative curvature along its mode. DFT relaxations from its two sides gave the structures before and after it. Those could stop at 0.05 eV/Å, so either may be a shelf and no true minimum.", "top_above_the_reactants_eV": {"rev-vdW-DF2": 0.78, "r²SCAN+rVV10": 0.8, "optB88-vdW": 0.84, "RPBE": 0.98, "range": "0.20 eV, 24% of their mean size (0.06 eV without RPBE)"}, "reaction_energy_eV": {"rev-vdW-DF2": 0.65, "r²SCAN+rVV10": 0.76, "optB88-vdW": 0.64, "RPBE": 0.8, "range": "0.16 eV, 22% of their mean size (0.12 eV without RPBE)", "signs": "agree"}, "rates": {"about": "By transition-state theory, at kT/h over the highest in free energy of the top and the two sides, with no tunnelling, diffusion or count of equivalent paths. Where two fragments meet, a constant is per site, and is to be multiplied by both coverages. The adsorbate's atoms vibrate harmonically on a rigid slab, with imaginary modes and those under 50 cm⁻¹ raised to that, which understates the entropy of what is loosely bound.", "°C": [200, 300, 400], "forward": {"rev-vdW-DF2_zero_point_change_to_the_top_eV": -0.05, "rev-vdW-DF2_prefactor_over_the_top_at_300_°C_per_s": "6.1e+12", "log10_rate_constant_per_s": {"rev-vdW-DF2": [5.0, 6.4, 7.4], "r²SCAN+rVV10": [4.8, 6.2, 7.2], "optB88-vdW": [4.3, 5.9, 6.9], "RPBE": [2.8, 4.6, 5.9], "range": [2.2, 1.8, 1.5], "range_without_RPBE": [0.7, 0.5, 0.5]}}, "backward": {"rev-vdW-DF2_zero_point_change_to_the_top_eV": -0.03, "rev-vdW-DF2_prefactor_over_the_top_at_300_°C_per_s": "2.4e+12", "log10_rate_constant_per_s": {"rev-vdW-DF2": [11.3, 11.5, 11.7], "r²SCAN+rVV10": [12.3, 12.3, 12.3], "optB88-vdW": [10.5, 10.9, 11.1], "RPBE": [10.8, 11.1, 11.3], "range": [1.8, 1.4, 1.2], "range_without_RPBE": [1.8, 1.4, 1.2]}}}, "in_rev-vdW-DF2": {"apart": {"SiH2Cl*": "Si to 2 Ru; H to 1 Ru", "Cl*": "Cl to 2 Ru", "SiH2*": "Si to 2 Ru and 2 Si"}, "along_the_path": {"before": {"eV_against_the_top_on_the_structures_mesh": -0.76, "parting_Si1–Cl4_Å": 2.1, "bonded": "Si to 2 Ru; H to 1 Ru"}, "top": {"eV_against_the_top_on_the_structures_mesh": 0.0, "parting_Si1–Cl4_Å": 3.56, "bonded": "Si to 2 Ru and 2 Si; H to 1 Ru; Cl to 1 Ru and 1 Si"}, "after": {"eV_against_the_top_on_the_structures_mesh": -0.04, "parting_Si1–Cl4_Å": 3.94, "bonded": "Si to 2 Ru and 1 Si; H to 1 Ru; Cl to 1 Ru and 1 Si"}}, "at_the_top": {"bonds_to_the_slab_Å": {"Si1–Ru(s)": [2.28, 2.35], "Si1–Si(s)": [2.72, 2.89], "H3–Ru(s)": [1.69], "Cl4–Ru(s)": [2.5], "Cl4–Si(s)": [2.68]}, "own_bonds_Å": {"Si1–H2": 1.5, "Si1–H3": 1.81}, "bader_charge_e": -0.11, "bader_charges_e": {"Si1": 1.34, "H2": -0.6, "H3": -0.31, "Cl4": -0.54}, "work_function_eV": {"clean": 5.14, "with_it": 5.05}, "d_band_centre_of_the_bonded_atoms_when_clean_eV": -1.33, "largest_move_of_a_slab_atom_Å": 0.18, "wavenumbers_cm-1": "52i 41 78 214 240 352 361 419 551 845 1728 2120", "structure_Å": "Si1 0.00 0.00 1.77; H2 -0.16 0.02 3.26; H3 -0.84 -1.60 1.69; Cl4 2.34 -2.65 2.19; Si(s) -1.72 1.14 -0.01; Si(s) 1.81 -1.32 -0.07; Ru(s) 0.90 1.03 -0.06; Ru(s) -0.77 -1.38 0.02; Ru(s) 2.63 -3.68 -0.07"}}, "run_times": ["a search for a fragment's poses with the learned potential PET-MAD (68 atoms): 106 s on 16 vCPUs (AMD EPYC).", "a search for a step's saddles with the learned potential PET-MAD (68 atoms): 528 s on 16 vCPUs (AMD EPYC).", "rev-vdW-DF2 search for a saddle and its ends in our DFT code, with the learned potential PET-MAD choosing the steps, 2 runs (68 atoms): 482 to 625 s each on 16 vCPUs (AMD EPYC).", "rev-vdW-DF2 relaxation of a slab in our DFT code (64 atoms): 22 s on 16 vCPUs (AMD EPYC).", "rev-vdW-DF2 single point on a slab in our DFT code, with a search for lower electronic states, 3 runs (64 to 68 atoms): 13 to 209 s each on 16 vCPUs (AMD EPYC).", "r²SCAN+rVV10 single point on a slab in our DFT code, with a search for lower electronic states, 2 runs (64 to 68 atoms): 57 to 99 s each on 16 vCPUs (AMD EPYC).", "optB88-vdW single point on a slab in our DFT code, with a search for lower electronic states, 2 runs (64 to 68 atoms): 25 to 30 s each on 16 vCPUs (AMD EPYC).", "RPBE single point on a slab in our DFT code, with a search for lower electronic states, 2 runs (64 to 68 atoms): 15 to 52 s each on 16 vCPUs (AMD EPYC, Intel Xeon).", "searches for saddles and their ends with a learned potential, and not DFT (68 atoms): 16 s on one shared H100.", "rev-vdW-DF2 force constants of an adsorbate by finite differences in our DFT code (68 atoms): 329 s on 16 vCPUs (AMD EPYC)."]}